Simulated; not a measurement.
{"formula": "Y4Rh3Au", "space_group": "P4/mmm", "property": "electric field gradients and quadrupole couplings", "method": {"name": "r²SCAN", "program": "dft", "known_error": "In our tests on 74 crystals, 83 quadrupole couplings of various elements lay typically 10% from the measured ones, and within 25% four times in five, though small ones can be far off."}, "notes": ["Spin–orbit coupling is left out, which can move the gradients at and beside Au. In our tests it moved some heavy elements' by next to nothing, and Bi's in Bi₂Se₃ by over half."], "caution": "Some of these results are doubtful; see the notes after them.", "values": {"sites": null}, "structure": {"cell": {"a": 4.901, "c": 6.901}, "sites": [["Y", "4i", 0, 0.5, 0.2442], ["Rh", "1a", 0, 0, 0], ["Rh", "1b", 0, 0, 0.5], ["Rh", "1c", 0.5, 0.5, 0], ["Au", "1d", 0.5, 0.5, 0.5]], "relaxed_in": "r²SCAN", "starting_structure": "a calculated one from the Alexandria database"}, "ground_state": {"method": "r²SCAN", "program": "dft", "energy_above_hull_meV_per_atom": 33, "magnetic_order": "none"}, "notes_on_the_results": {"notes": ["The gradients are for atoms at rest. Vzz is the tensor's principal value of largest size, in 10²¹ V/m², and η its asymmetry. C_Q is the size of eQVzz/h, for ¹⁹⁷Au, which has spin 3/2 and Q = +547 mb (Stone, IAEA, INDC(NDS)-0833, 2021). A site's number counts its element's sites in the structure's order. None is given as a value, since a gradient at Au didn't settle.", "The gradient at Au didn't settle, since its Vzz of about −0.06 changes by 1.36 on a coarser mesh of k-points.", "Vzz at other sites: Y −0.94, Rh1 −1.28, Rh2 −1.71, Rh3 +0.53. Vzz at Rh2 and Rh3 is unsure, since it changes much with the k-points.", "At another element's site that isn't called unsure, a coarser mesh of k-points may change the gradient by up to a quarter, or by 0.04 × 10²¹ V/m² where it is small.", "The remaining notes are on the crystal's structure and ground state.", "Another structure of this formula, one built by analogy with a form of Y₄Ag₃Au, in space group P4/mmm too but with its atoms arranged differently, lies 20 meV per atom below the crystal."]}, "run_times": {"this_property": ["r²SCAN single point with electric field gradients (8 atoms, 2,304 k-points, 800 eV cutoff): 27 s on 16 vCPUs (AMD EPYC).", "r²SCAN single point with electric field gradients (8 atoms, 1,134 k-points, 800 eV cutoff): 49 s on 4 vCPUs (AMD EPYC).", "Together these used 10 vCPU-minutes."]}}